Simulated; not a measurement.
{"formula": "Y2CrPt3Ge4", "space_group": "P-4m2", "property": "relaxed structure and formation energy", "method": {"name": "r²SCAN", "program": "our DFT code", "known_error": "On magnetic metals in our tests, it missed measured formation enthalpies by 0.08 eV per atom and volumes by 2% on average. Its competing phases and elements may have used any of our builds. Put on one zero, their energies agreed within 0.13 meV per atom in nine of ten, but about one magnetic run in fifty ended in another state."}, "notes": ["A learned potential took the relaxation's first steps, and DFT finished it. No distortion of lower symmetry was looked for, except any that an order of spins or orbitals brings, so the crystal may be unstable against one.", "The values with spin–orbit coupling rest on a further run, with no atom moved and the spins started along c. All the others leave it out. In our tests on six compounds, our DFT code and VASP differed by 0.01 eV per atom on average in the coupling's effect on the formation energy.", "The hull is built from a list of measured and predicted phases of these elements, in the same method. Most of those were relaxed by a learned potential and then loosely by DFT, which in a few left the potential's cell as it was.", "In our tests the cohesive energies of 22 transition metals missed by 0.4 eV per atom on average, and a compound carries its elements' errors in proportion.", "The states at the Fermi level are averaged over about 0.1 eV.", "A label such as Pt1 counts that element's sites, in the structure's order.", "Our list of phases has no other structure of this formula, so none was compared.", "r²SCAN puts the magnetic metals Cr, Fe and Co too low in energy beside many of their compounds, so one that has been made can seem unstable, most of all where that element is among its competing phases. In our tests, the formation energies of CoSb, Co₂P, Zr₂Co, HfCo₂, FeGe, FeSi and Cr₃Si lay about 0.1 to 0.2 eV per atom above measured ones, but those of Pt's alloys with Cr or Fe (CrPt₃, FePt, FePt₃ and Fe₃Pt) lay about as far below.", "r²SCAN can give a metal moments that are too large, or that the real one lacks, and can choose the wrong order."], "values": {"formation_energy_eV_per_atom": -0.858, "energy_above_hull_meV_per_atom": 0, "cohesive_energy_eV_per_atom": 5.29, "band_gap_eV": 0.0, "states_at_fermi_level_per_eV_per_atom": 0.32, "unenhanced_sommerfeld_coefficient_mJ_per_K2_per_mol_of_atoms": 0.75, "density_g_per_cm3": 10.04, "volume_Å3_per_atom": 18.28, "magnetic_order": "antiferromagnetic", "kind_of_order_is_decided_in_this_method": true, "net_moment_μB_per_formula_unit": 0.0, "formation_energy_with_spin_orbit_eV_per_atom": -0.848, "band_gap_with_spin_orbit_eV": 0.0, "states_at_fermi_level_with_spin_orbit_per_eV_per_atom": 0.32, "dimensions_of_bonding": 3, "is_polar": false, "nearest_neighbours_Å": {"Pt–Ge": 2.45, "Cr–Ge": 2.55, "Y–Ge": 3.12}, "neighbours": {"Y": "8 Ge (4 at 3.12 and 4 at 3.45 Å), 6 Pt (4 at 3.18 and 2 at 3.36 Å) and 2 Cr at 3.36 Å", "Cr": "4 Ge at 2.55 Å, 4 Pt at 2.90 Å and 4 Y at 3.36 Å", "Pt1": "4 Ge at 2.55 Å, 4 Cr at 2.90 Å and 4 Y at 3.36 Å", "Pt2": "5 Ge (1 at 2.45 and 4 at 2.53 Å) and 4 Y at 3.18 Å", "Ge1 and Ge2": "4 Pt at 2.53 Å, 4 Ge at 2.90 Å and 4 Y at 3.45 Å [distorted cuboctahedron]", "Ge3": "3 Pt (1 at 2.45 and 2 at 2.55 Å), 2 Cr at 2.55 Å and 4 Y at 3.12 Å"}, "lowest_mixture_of_other_formulas": [{"formula": "Y3Pt4Ge6", "space_group": "P2_1/m", "share_of_atoms": 0.65, "formation_energy_eV_per_atom": -0.942, "structure_is_from": "the Materials Project"}, {"formula": "YPt2Ge2", "space_group": "P2_1/c", "share_of_atoms": 0.25, "formation_energy_eV_per_atom": -0.951, "structure_is_by_analogy": true}, {"formula": "Cr", "share_of_atoms": 0.1}], "energy_above_that_mixture_meV_per_atom": -8}, "structure": {"cell": {"a": 4.105, "c": 10.85}, "sites": [["Y", "2g", 0, 0.5, 0.2447], ["Cr", "1a", 0, 0, 0], ["Pt", "1b", 0.5, 0.5, 0], ["Pt", "2g", 0, 0.5, 0.6356], ["Ge", "1c", 0.5, 0.5, 0.5], ["Ge", "1d", 0, 0, 0.5], ["Ge", "2g", 0, 0.5, 0.8611]], "relaxed_in": "r²SCAN", "before_relaxation": {"source": "a calculated one from the Alexandria database", "space_group": "P-4m2", "cell": {"a": 4.118, "c": 10.953}, "sites": [["Y", "2g", 0, 0.5, 0.2444], ["Cr", "1a", 0, 0, 0], ["Pt", "1b", 0.5, 0.5, 0], ["Pt", "2g", 0, 0.5, 0.6393], ["Ge", "1c", 0.5, 0.5, 0.5], ["Ge", "1d", 0, 0, 0.5], ["Ge", "2g", 0, 0.5, 0.8644]]}}, "notes_on_the_results": {"notes": ["The formation energy is relative to hcp Y (ferromagnetic in r²SCAN, unlike the real metal; the moments lower that metal by about 40 meV per Y atom), antiferromagnetic bcc Cr, fcc Pt and diamond Ge."]}, "run_times": {"relaxation_and_ground_state": ["The learned potential PET-OMat, first guess at the structure, which DFT may not use (10 atoms): 11 s on 4 vCPUs (AMD EPYC).", "Our DFT code, r²SCAN single point, 2 runs (10 atoms, spin-polarised): 9 s (64 k-points) and 19 s (256 k-points, light settings) on 4 vCPUs (AMD EPYC).", "Our DFT code, r²SCAN single point, 9 runs (spin-polarised): from 14 s (10 atoms, 486 k-points) to 57 s (40 atoms, 64 k-points, light settings) on 16 vCPUs (AMD EPYC), summing to 3.8 min.", "Our DFT code, r²SCAN relaxation, 3 runs (spin-polarised): from 16 s (10 atoms, 196 k-points, 4 steps) to 54 s (20 atoms, 288 k-points, 5 steps) on 16 vCPUs (AMD EPYC), summing to 99 s.", "Our DFT code, r²SCAN single point with band energies (20 atoms, 288 k-points, bands at 77 k-points, spin-polarised): 61 s on 16 vCPUs (AMD EPYC).", "Our DFT code, r²SCAN single point with density of states (20 atoms, 50 k-points, 400-point k-mesh for the density of states, spin-polarised): 31 s on 16 vCPUs (AMD EPYC).", "Our DFT code, r²SCAN+SOC single point with density of states (20 atoms, 50 k-points, 400-point k-mesh for the density of states): 78 s on 16 vCPUs (AMD EPYC).", "Together these used 2.2 vCPU-hours."]}}